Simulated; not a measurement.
{"formula": "CdZn2Te3", "space_group": "Cc", "property": "point defect", "of": {"defect": "Al on Zn's site", "site": ["Zn", "4a", 0.0006, 0.4169, 0.0019]}, "method": {"name": "r²SCAN+rVV10 supercell at one k-point, searched from several starting structures in PBEsol, corrected for its size, and set against HSE06's band edges", "program": "VASP 6.6.1, with our DFT code for the band edges and the permittivity, and pydefect 0.10.1 for the correction"}, "notes": ["Charges from +1 to −1 were calculated, in a supercell of 48 atoms whose images lie 11.6 Å apart. There, at one mean-value k-point, away from Γ, VASP relaxed 13 defect structures with PBEsol, and then, with r²SCAN+rVV10, the best at each charge that the defect held. A relaxation stops, often at its first step in the second functional, once it is predicted to gain under 4 meV more in the first or 8 meV in the second, and that gain is counted. One that runs out of steps may have up to 50 meV left. The size correction (after Kumagai and Oba) uses a static permittivity of 10.4 to 10.5 by axis. Of two sites it is on the one that is lowest at a charge of +1, by 0.01 eV in PBEsol. Its other charges were started only there, and on another site its levels may differ.", "Only the nearest neighbours are listed, so longer bonds may be left out.", "The remaining notes are on the crystal's structure and ground state.", "The gap in r²SCAN+rVV10 is typically 20 to 30% too narrow, by our tests.", "With spin–orbit coupling a gap in r²SCAN+rVV10 is usually too narrow, so it needn't be nearer the real one than the gap without."], "values": {"host_band_gap_eV": 2.01, "stable_charges": [1, 0], "transition_levels": [{"charges": "+1/0", "above_valence_band_eV": 2.0, "below_conduction_band_eV": 0.02, "kind": "shallow donor"}], "formation_energy_with_fermi_level_at_valence_band_top_eV": {"+1": -0.9, "0": 1.1, "-1": 3.37}, "formation_energy_with_fermi_level_in_mid_gap_eV": 0.11, "growth_for_these_energies": {"favours_the_defect": "most", "chemical_potentials_from_elements_at_0_K_eV": {"Al": 0.0, "Zn": -0.12}, "in_equilibrium_with": ["the phases into which the crystal would decompose, in its place", "elemental Al", "solid CdTe from the Materials Project", "solid ZnTe from the Materials Project", "solid CdAl₂Te₄ from the Materials Project"]}}, "structure": {"cell": {"a": 7.614, "b": 13.23, "c": 7.596, "beta": 109.18}, "sites": [["Cd", "4a", 0, 0.086, 0], ["Zn", "4a", 0.0006, 0.4169, 0.0019], ["Zn", "4a", 0.0008, 0.2542, 0.5026], ["Te", "4a", 0.1092, 0.4183, 0.3699], ["Te", "4a", 0.133, 0.2598, 0.8716], ["Te", "4a", 0.1357, 0.0927, 0.3904]], "relaxed_in": "r²SCAN+rVV10", "starting_structure": "a calculated one from the Alexandria database"}, "ground_state": {"method": "r²SCAN+rVV10", "program": "our DFT code", "energy_above_hull_meV_per_atom": 5, "magnetic_order": "none"}, "notes_on_the_results": {"notes": ["Aligned by the mean electrostatic potential, HSE06's valence-band top lies 0.25 eV below r²SCAN+rVV10's, and its conduction-band bottom 0.21 eV above r²SCAN+rVV10's, whose gap is 1.56 eV with the supercell's settings. These values leave out spin–orbit coupling, which narrows the ground state's gap by 0.27 eV. Unless it is said below, a deep level stays put while those edges move, so its depth changes by that edge's shift.", "The level (+1/0) is shallow: no deeper state of its electron was found by a search that began in PBEsol, and a hydrogen-like model with a calculated band mass of 0.12 free-electron masses binds it by roughly 0.015 eV. No negative state was found to be stable in the gap (though the crossing (+1/−1) lies only 0.12 eV inside the conduction band).", "At a charge of +1, it has 4 Te at 2.63 to 2.66 Å, where Zn had 4 Te at 2.64 Å.", "At a charge of −1 it or the atoms near it can rearrange, but the best such structure that was found misses being stable by 0.26 eV where it comes nearest: it has 3 Te at 2.76 to 2.83 Å, 2 Cd at 2.90 to 3.02 Å and 1 Zn at 3.22 Å, where Zn had 4 Te at 2.64 Å (of which 1 Te is now 4.21 Å away), and lies 1.8 Å off the site.", "These energies put the crystal 5 meV per atom above its competing phases of other formulas, which is within the functional's error, so it is taken as level with them, which narrows the chemical potentials' range or fixes them.", "With the Fermi level less than 0.90 eV above the valence-band top its energy is below zero, so it would form until it had pushed the Fermi level back."], "on_the_method": {"known_error": "Twenty donors' levels were 0.15 eV from measured ones on average, but the seven deeper than 0.1 eV were 0.4 off and the worst 1.4; formation energies were 0.5 eV off for Schottky and Frenkel pairs, nearly all in halides, and a like calculation of neutral oxygen vacancies was 0.8 eV off."}}, "run_times": {"this_property": ["Our DFT code, r²SCAN single point, 2 runs (12 atoms): 14 s (3×3×3 k-mesh) and 1.9 min (5×5×5 k-mesh) on 4 vCPUs.", "Our DFT code, r²SCAN single point with band energies (12 atoms, 3×3×3 k-mesh, bands at 72 k-points): 14 s on 16 vCPUs (AMD EPYC).", "Our DFT code, r²SCAN single point with band energies (12 atoms, 3×3×3 k-mesh, bands at 5 k-points): 17 s on 4 vCPUs (Intel Xeon Platinum 8488C).", "Our DFT code, HSE06 single point (12 atoms, 3×3×3 k-mesh): 80 s on 16 vCPUs (Intel Xeon).", "Our DFT code, r²SCAN single point with band energies (12 atoms, 4×4×4 k-mesh, bands at 4 k-points): 27 s on 4 vCPUs (Intel Xeon Platinum 8488C).", "Our DFT code, r²SCAN DFPT Γ-point phonons, permittivity and Born charges with their ground state (12 atoms, 36 k-points, 135-point k-mesh for the density and further k-points of its own for the field's response): 2.5 min on 16 vCPUs (AMD EPYC).", "pydefect, finite-size charge corrections, 15 runs: 2 s each on 4 vCPUs (AMD EPYC), summing to 30 s.", "Its runs, timed or not, include those on the perfect crystal, and any on an element, but not those behind its hull of competing phases."]}}